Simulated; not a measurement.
{"material": "amorphous Al₆₉Hf₃₁ oxynitride with 20% N", "nominal_atomic_percent": {"Al": 27.55, "Hf": 12.38, "N": 12.01, "O": 48.06}, "how_its_cells_were_made": "The learned potential PET-MAD-S 1.6 cooled 6 melts of about 100 atoms (starting temperature 4000 to 4400 K) at 89 to 97 K/ps, with its pressure corrected to DFT's, to 45% of their starting temperature, and then to 300 K in a few ps. VASP, in r²SCAN+rVV10 without spin, then relaxed each glass's atoms and volume at 0 K. Springs kept the hot anions from pairing. So fast a quench leaves more disorder than a real glass has, and the composition may really crystallise or unmix.", "cell": "Number 5 of 6. One cell's values scatter about the glass's.", "atoms_in_the_cell": {"Al": 28, "Hf": 12, "N": 12, "O": 48}, "structure": {"method": "A learned potential's quench, last relaxed in r²SCAN+rVV10 by our DFT code.", "cubic_cell_side_angstrom": 10.576, "positions_angstrom": {"Al": [[3.84, 7.47, 0.8], [6.07, 1.74, 0.33], [8.64, 6.63, 9.35], [6.46, 8.86, 9.77], [2.3, 9.65, 0.8], [6.78, 3.46, 3.27], [0.89, 7.18, 9.46], [0.77, 0.78, 5.27], [4.65, 3.51, 4.7], [7.68, 10.03, 2.0], [3.55, 0.18, 5.91], [2.64, 1.67, 3.0], [2.89, 7.61, 7.28], [0.83, 6.46, 1.53], [3.11, 4.56, 2.23], [6.54, 0.71, 4.94], [8.45, 5.36, 4.6], [4.71, 3.02, 7.98], [6.2, 6.5, 4.91], [9.27, 9.44, 10.35], [1.21, 10.2, 8.47], [5.38, 6.3, 8.78], [4.67, 10.07, 1.56], [0.16, 9.25, 2.95], [2.83, 5.12, 9.71], [5.29, 8.83, 6.69], [4.17, 0.18, 8.75], [10.13, 3.56, 6.11]], "Hf": [[7.83, 3.9, 0.34], [10.34, 3.88, 2.64], [2.2, 2.77, 6.98], [8.27, 7.05, 1.85], [10.55, 1.31, 0.67], [7.41, 4.02, 7.53], [7.24, 0.66, 8.03], [3.01, 2.04, 10.47], [3.03, 7.47, 3.67], [0.35, 6.72, 6.52], [10.57, 4.15, 9.46], [8.26, 8.81, 4.85]], "N": [[2.59, 10.52, 9.68], [3.82, 3.57, 6.25], [3.45, 0.91, 1.57], [9.68, 3.26, 0.8], [8.54, 3.79, 3.62], [7.72, 6.88, 3.87], [3.51, 8.86, 2.25], [5.7, 9.88, 8.24], [9.72, 7.65, 10.56], [1.09, 5.48, 10.46], [4.81, 1.78, 9.59], [8.51, 4.74, 9.17]], "O": [[4.87, 8.84, 0.12], [8.82, 2.8, 6.9], [2.5, 0.78, 4.6], [2.22, 6.28, 8.3], [10.04, 5.21, 5.41], [7.25, 10.31, 3.67], [2.1, 7.16, 5.66], [9.03, 8.85, 2.78], [6.91, 7.19, 9.13], [1.02, 7.71, 2.89], [5.98, 2.26, 4.34], [9.83, 5.8, 2.09], [1.14, 0.66, 6.99], [7.97, 9.75, 9.23], [0.81, 10.16, 1.6], [3.03, 3.57, 8.72], [5.62, 4.58, 8.44], [1.5, 5.07, 2.69], [6.24, 2.33, 7.27], [10.45, 10.52, 9.59], [7.31, 8.63, 0.91], [3.48, 3.23, 3.36], [0.62, 4.02, 7.46], [9.73, 8.03, 5.87], [1.22, 8.45, 8.08], [6.71, 8.08, 5.93], [4.21, 6.24, 10.1], [7.75, 0.13, 6.16], [8.9, 0.23, 1.01], [3.24, 3.94, 0.62], [10.1, 6.45, 8.31], [3.64, 1.24, 7.35], [1.0, 2.37, 9.81], [5.73, 4.76, 4.01], [2.05, 7.87, 0.29], [7.44, 2.12, 9.79], [6.4, 3.0, 1.57], [10.46, 10.22, 4.38], [3.41, 9.23, 6.73], [4.65, 7.28, 7.53], [3.69, 6.23, 2.16], [6.21, 0.3, 1.31], [7.22, 5.68, 0.94], [7.29, 5.33, 6.04], [5.16, 10.36, 5.44], [0.69, 2.57, 5.24], [1.01, 2.16, 2.35], [4.64, 7.24, 4.7]]}}, "density": {"method": "The volume that VASP's r²SCAN+rVV10 gave after the learned potential's quench.", "known_error": "It was 4% from the measured density (root mean square) in 45 oxide glasses and dense films.", "g_per_cm3": 5.38}, "thermal_conductivity": {"method": "Calculated by the harmonic theory of Allen and Feldman, in r²SCAN+rVV10 without spin, by our plane-wave PAW DFT code. That relaxed the cell's atoms again at its volume, to 0.003 eV/Å, and found its force constants by perturbation theory, at 500 eV and Γ. They were interpolated to 4×4×4 wavevectors, with the long-ranged forces of the Born charges. A mode's diffusivity sums its couplings to the others by the heat flux, and we gave that sum's delta function a Gaussian's standard deviation of 1.4 meV, which is four spacings of the lower half of the modes. The modes have Bose–Einstein statistics, and the structure is frozen at every temperature. Anharmonicity, the long free paths of sound waves, any electrons' heat and a film's interfaces are left out.", "known_error": "It usually reads low, and it failed its check on films. For about 55 bulk oxide glasses at room temperature, it gave a median 0.8 of the measured value, and 0.65 to 1.1 for eight in ten. About a quarter of those were measured as diffusivities, which we multiplied by our own heat capacities. For 19 oxide and nitride films the median was 0.8 too, but that range was 0.5 to 1.6, and it predicted the changes between one laboratory's films no better than assuming none. In–Zn and In–Ga–Zn oxides read 0.45 to 0.75, and no oxide of Hf or Zr could be checked. Other temperatures are nearly unchecked, and the cold values can be much lower still, as Si₃N₄'s was at 100 K.", "at_300_k_w_per_m_k": 0.945, "along_x_y_and_z_at_300_k_w_per_m_k": [0.959, 0.965, 0.911], "by_temperature_w_per_m_k": {"100 K": 0.376, "150 K": 0.576, "200 K": 0.735, "250 K": 0.856, "300 K": 0.945, "400 K": 1.06, "500 K": 1.13, "600 K": 1.17}}, "dielectric_response": {"method": "Perturbation theory in r²SCAN+rVV10 by our DFT code, on a shifted 2×2×2 mesh, with the ions' part from the harmonic modes at Γ. One soft mode can dominate that part in a cell.", "known_error": "These weren't themselves checked against measurements. In 356 oxide cells both constants were a median 2% above those of a method in VASP, whose static constant erred by about 25% against measured oxides. That one was 1.6 to 1.8 times too high for five of nine films with much La or Zr, and only 0.4 to 0.6 of the four highest measured constants, those of Nb₂O₅, SrTa₂O₆, LaLuO₃ and a bismuth borate.", "electronic_dielectric_constant": 3.64, "static_dielectric_constant": 12.1, "mean_born_charges_e": {"Al": 2.82, "Hf": 4.43, "N": -2.47, "O": -2.13}}, "run_times": ["r²SCAN+rVV10 relaxation, perturbation theory with a field and Allen–Feldman sums in our DFT code (100 atoms): 546 s on 16 vCPUs (AMD EPYC)."]}